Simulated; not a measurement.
{"formula": "KIO3", "space_group": "R3c", "property": "quasiparticle band gap", "method": {"name": "G₀W₀ from r²SCAN, without phonons or spin–orbit coupling, but for the values that name the coupling", "program": "dft", "known_error": "In our tests on 25 oxides such as SnO₂, CaO and LaAlO₃, G₀W₀ from r²SCAN missed 12 measured band gaps by 0.4 eV on average, either way, and lay 0.3 above 13 edges of absorption."}, "notes": ["For the gap with spin–orbit coupling, each band edge is moved as the coupling moves it in r²SCAN.", "Excitons absorb light below this gap: by some tens of meV in a covalent semiconductor, by up to several tenths of an eV in an oxide, and by 1 to 4 eV where molecular ions or separate groups, such as NO₂⁻ or VO₄³⁻, hold them.", "The DFT code gives the quasiparticle levels, and our own scripts extrapolate them in plane waves and k-points and interpolate them onto a denser mesh of k-points.", "Coordinates of k are in the reciprocal axes of the conventional cell."], "structure": {"cell": {"a": 6.295, "c": 15.536}, "sites": [["K", "6a", 0, 0, 0], ["I", "6a", 0, 0, 0.2496], ["O", "18b", 0.047, 0.4632, 0.4711]], "relaxed_in": "r²SCAN", "starting_structure": "a calculated one from the Materials Project"}, "values": {"band_gap_eV": 5.28, "gap_type": "direct", "valence_top_at": "Γ", "conduction_bottom_at": "Γ", "least_direct_gap_eV": 5.28, "numerical_error_eV": 0.07, "quasiparticle_weight_at_valence_top": 0.78, "quasiparticle_weight_at_conduction_bottom": 0.82, "gap_between_the_same_states_in_r²SCAN_eV": 3.32, "gap_between_the_same_states_with_bare_exchange_eV": 10.6, "band_gap_with_spin_orbit_eV": 5.06, "valence_top_with_spin_orbit_at": "near k = (0.04, 0, 0.01)", "conduction_bottom_with_spin_orbit_at": "near k = (0.04, 0, 0.01)", "least_direct_gap_with_spin_orbit_eV": 5.06}, "measured": ["Measured on KIO3 (P1): optical gap 4.02 eV (single crystal, 298 K, optical absorption edge)."], "ground_state": {"method": "r²SCAN", "program": "dft", "energy_above_hull_meV_per_atom": 0, "band_gap_eV": 3.32, "band_gap_with_spin_orbit_eV": 3.1, "magnetic_order": "none"}, "notes_on_the_results": {"notes": ["On 27 k-points, with the screening and the empty bands cut off at 100 eV, G₀W₀'s gap is an unconverged 4.98 eV. Extrapolating the mesh, from 16 and 27 points, changes that by −0.01 eV. Extrapolating the basis, by runs with harder PAW files and cutoffs of up to 260 eV on a coarser mesh, and by a remainder that is fitted to higher cutoffs in small cells, changes it by +0.30 eV. The numerical error is about ±0.07 eV, mostly from the basis."]}, "run_times": {"this_property": ["G₀W₀@r²SCAN quasiparticle energies with their ground state, 6 runs (10 atoms): from 7 s (4 k-points, 448 bands, 100 eV screening cutoff) to 42 s (4 k-points, 1,736 bands, 260 eV screening cutoff) on 4 vCPUs (Intel Xeon), summing to 2.0 min.", "r²SCAN single point with band energies, 2 runs (10 atoms, 4×4×4 k-mesh): 7 s (bands at 1 k-point) and 9 s (bands at 7 k-points) on 4 vCPUs (Intel Xeon).", "r²SCAN+SOC single point with band energies (10 atoms, 4×4×4 k-mesh, with a search for the band edges over many further k-points): 7 s on 16 vCPUs (AMD EPYC).", "Together these used 11 vCPU-minutes."]}}